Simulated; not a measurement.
{"formula": "K5(CN2)3", "space_group": "Im-3m", "property": "plasma frequency and Fermi velocity", "method": {"name": "r²SCAN", "program": "The DFT code and BoltzTraP2 26.3.1", "known_error": "In our tests on 28 metals, its plasma frequencies missed the measured ones by 13% in the median and were mostly too high, most of all in the magnets Fe and FeSn, at 1.7 and 2.6 times the measured."}, "notes": ["BoltzTraP2 interpolated the bands from 95 irreducible k-points. The sums over the Fermi surface are at 300 K, without spin–orbit coupling. The plasma frequency is Drude's, unscreened. All electrons are taken to have one mean free path λ, which isn't calculated. Correlations that make electrons heavier are left out.", "These are the figures of the magnetic order that is given, and can change much with that order.", "The remaining notes are on the crystal's structure and ground state.", "Without a U, r²SCAN can turn an insulating salt or complex with moments into a metal."], "caution": "The crystal's structure or ground state is in some doubt; see the notes after the results.", "structure": {"cell": {"a": 7.958}, "sites": [["K", "2a", 0, 0, 0], ["K", "8c", 0.25, 0.25, 0.25], ["C", "6b", 0, 0.5, 0.5], ["N", "12e", 0.3451, 0, 0]], "relaxed_in": "r²SCAN", "starting_structure": "a calculated one from the Materials Project"}, "values": {"plasma_frequency_eV": 0.88, "rms_fermi_velocity_1e5_m_per_s": 0.79, "resistivity_times_mean_free_path_1e-16_ohm_m2": 62.6, "spin_polarisation_of_current_percent": -100}, "ground_state": {"method": "r²SCAN", "program": "dft", "energy_above_hull_meV_per_atom": 67, "magnetic_order": "ferromagnetic", "kind_of_order_is_decided_in_this_method": false}, "notes_on_the_results": {"notes": ["The mean plasma frequency is 0.00 eV for the majority spin and 0.88 eV for the minority spin, which add in squares. In these sums the two spins have 0.00 and 0.86 states per eV and atom. With one relaxation time, the current's spin polarisation is 100%, in favour of the minority spin.", "The remaining notes are on the crystal's structure and ground state.", "The magnetic order is undecided, since no order with opposed spins was tried. DFT often gives a metal weak moments that the real one lacks, so this one's may not be real."]}, "run_times": {"this_property": ["r²SCAN single point with band energies, 5 runs (14 atoms, 7×7×7 k-mesh, spin-polarised): from 12 s (bands at 20 k-points) to 40 s (bands at 320 k-points) on 16 vCPUs (AMD EPYC), summing to 1.8 min.", "BoltzTraP2, band interpolation and Boltzmann transport, 3 runs (14 atoms, 9 bands): from 3 s (20 irreducible k-points) to 5 s (95 irreducible k-points) on 4 vCPUs, summing to 11 s.", "Together these used 30 vCPU-minutes."]}}